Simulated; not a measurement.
{"formula": "Ca6La2Mn7CrO24", "space_group": "P-1", "property": "magnetic ground state among collinear orders", "method": {"name": "r²SCAN+U (U = 1.7 eV on Mn and 1 eV on Cr)", "program": "dft", "known_error": "On oxides and halides with a U in our tests, it told rightly whether a magnet has a net moment or is an antiferromagnet in 158 of 184, missed measured ordered moments by 0.3 μB on average, and gave an order to 10 of 11 that really have none. Its competing phases and elements may have used any of our builds. Put on one zero, their energies agreed within 0.13 meV per atom in nine of ten, but about one magnetic run in fifty ended in another state."}, "notes": ["The moments are spins alone, and a site's is that within a sphere whose radius is about 0.4 of its atom's shortest bond.", "A label such as Mn1 counts that element's sites, in the structure's order.", "The polarisation is averaged over about 0.1 eV."], "caution": "Some of these results are doubtful; see the notes after them.", "structure": {"cell": {"a": 7.573, "b": 7.543, "c": 7.548, "alpha": 89.87, "beta": 89.98, "gamma": 89.92}, "sites": [["Ca", "2i", 0.2506, 0.7566, 0.2572], ["Ca", "2i", 0.2516, 0.7633, 0.7638], ["Ca", "2i", 0.2525, 0.2684, 0.7685], ["La", "2i", 0.2507, 0.2529, 0.2671], ["Mn", "1a", 0, 0, 0], ["Mn", "1b", 0, 0, 0.5], ["Mn", "1c", 0, 0.5, 0], ["Mn", "1d", 0.5, 0, 0], ["Mn", "1e", 0.5, 0.5, 0], ["Mn", "1f", 0.5, 0, 0.5], ["Mn", "1g", 0, 0.5, 0.5], ["Cr", "1h", 0.5, 0.5, 0.5], ["O", "2i", 0.0021, 0.0403, 0.2504], ["O", "2i", 0.0308, 0.7494, 0.0379], ["O", "2i", 0.035, 0.5396, 0.7503], ["O", "2i", 0.0433, 0.249, 0.5368], ["O", "2i", 0.2432, 0.5297, 0.4609], ["O", "2i", 0.2493, 0.4659, 0.0279], ["O", "2i", 0.2502, 0.0353, 0.993], ["O", "2i", 0.2493, 0.956, 0.4944], ["O", "2i", 0.4589, 0.2433, 0.5347], ["O", "2i", 0.4679, 0.5365, 0.7564], ["O", "2i", 0.4689, 0.7506, 0.0383], ["O", "2i", 0.4979, 0.0403, 0.2495]], "relaxed_in": "r²SCAN+U (U = 1.7 eV on Mn and 1 eV on Cr)", "starting_structure": "a calculated one from the Alexandria database"}, "values": {"magnetic_order": "ferrimagnetic", "kind_of_order_is_decided_in_this_method": false, "net_moment_μB_per_formula_unit": 19.0, "magnetisation_T": 0.51, "site_moments_μB": {"Mn1": 2.85, "Mn2": 2.78, "Mn3": 2.8, "Mn4": 2.79, "Mn5": 2.65, "Mn6": 2.65, "Mn7": 2.67, "Cr": -2.34}, "spin_polarisation_at_fermi_level_percent": 100, "whole_band_gap_of_the_insulating_spin_eV": 1.83, "list_of_orders": [{"order": "the ground state's order (spins opposed in none of the Mn1–Mn2 pairs at 3.78 Å, none of the Mn4–Mn5 pairs at 3.78 Å, none of the Mn4–Mn6 pairs at 3.78 Å, all of the Cr–Mn5 pairs at 3.78 Å, all of the Cr–Mn6 pairs at 3.78 Å and all of the Cr–Mn7 pairs at 3.79 Å)", "energy_meV_per_magnetic_atom": -12.1}, {"order": "spins opposed in none of the Mn1–Mn2 pairs at 3.78 Å, none of the Mn4–Mn5 pairs at 3.78 Å, all of the Mn4–Mn6 pairs at 3.78 Å, all of the Cr–Mn5 pairs at 3.78 Å, none of the Cr–Mn6 pairs at 3.78 Å and all of the Cr–Mn7 pairs at 3.79 Å", "energy_meV_per_magnetic_atom": -7.1}, {"order": "spins opposed in all of the Mn1–Mn2 pairs at 3.78 Å, none of the Mn4–Mn5 pairs at 3.78 Å, none of the Mn4–Mn6 pairs at 3.78 Å, all of the Cr–Mn5 pairs at 3.78 Å, all of the Cr–Mn6 pairs at 3.78 Å and all of the Cr–Mn7 pairs at 3.79 Å", "energy_meV_per_magnetic_atom": -4.8}, {"order": "parallel spins", "energy_meV_per_magnetic_atom": 0}, {"order": "spins opposed in all of the Mn1–Mn2 pairs at 3.78 Å, all of the Mn4–Mn5 pairs at 3.78 Å, all of the Mn4–Mn6 pairs at 3.78 Å, all of the Cr–Mn5 pairs at 3.78 Å, all of the Cr–Mn6 pairs at 3.78 Å and all of the Cr–Mn7 pairs at 3.79 Å", "energy_meV_per_magnetic_atom": 54}]}, "ground_state": {"method": "r²SCAN+U", "program": "dft", "energy_above_hull_meV_per_atom": 10}, "notes_on_the_results": {"notes": ["By their coarse meshes of k-points, the list's energies can be several meV off.", "The magnetic order is undecided, since the lowest states are too close to rank with confidence. One of them has a net moment of 13.0 μB per formula unit, and the values are for another. Spins are opposed in all of the Cr–Mn6 pairs at 3.77 Å and in none of the Mn1–Mn3 pairs at 3.77 Å. The pairs that O bridges at over 140° are Cr–O–Mn at 3.78 Å (156 to 158°), all opposed; and Mn–O–Mn at 3.78 Å (154 to 164°), all parallel.", "This is the lowest state found from 58 collinear starts. The list's distances and energies, per Mn or Cr atom, are from rougher runs with fewer k-points, on the structure relaxed from parallel spins. With the two compared states relaxed and with the full k-points, this state lies 14.8 meV per Mn or Cr atom below parallel spins. The list leaves out further states, from −3.6 up.", "The electrons with a U may settle in several states, and this is the lowest that a search found in this cell.", "The ground state's Fermi level lies about 0.7 eV above a gap of about 0.4 eV, with 4 electrons between them for every 40 atoms. It is a half-metal, with its gap in the minority spin.", "The crystal comes out as a metal with its U, which suits insulators: a U favours moments, and an order of charges or orbitals that would open a gap can be missed."]}}